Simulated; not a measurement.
{"formula": "Ba6Sb2I3Cl", "space_group": "C2/m", "property": "electric field gradients and quadrupole couplings", "method": {"name": "r²SCAN+rVV10", "program": "dft", "known_error": "In our tests on 74 crystals, 83 quadrupole couplings of various elements lay typically 10% from the measured ones, and within 25% four times in five, though small ones can be far off."}, "notes": ["The gradients are for atoms at rest. Vzz is the tensor's principal value of largest size. A coupling is the size of eQVzz/h, for the isotope's tabulated quadrupole moment Q (Stone, IAEA, INDC(NDS)-0833, 2021). A site's number counts its element's sites in the structure's order.", "Spin–orbit coupling is left out, which can move the gradients at and beside Sb and I. In our tests it moved some heavy elements' by next to nothing, and Bi's in Bi₂Se₃ by over half."], "values": {"sites": {"Ba1": {"Vzz_1e21_V_per_m2": 8.65, "asymmetry": 0.53, "isotope": "137Ba", "quadrupole_coupling_size_MHz": 49.4, "highest_NQR_line_MHz": 25.8}, "Ba2": {"Vzz_1e21_V_per_m2": 3.3, "asymmetry": 0.06, "isotope": "137Ba", "quadrupole_coupling_size_MHz": 18.9, "highest_NQR_line_MHz": 9.43}, "Ba3": {"Vzz_1e21_V_per_m2": -9.93, "asymmetry": 0.13, "isotope": "137Ba", "quadrupole_coupling_size_MHz": 56.7, "highest_NQR_line_MHz": 28.4}, "Sb": {"Vzz_1e21_V_per_m2": -3.42, "asymmetry": 0.6, "isotope": "121Sb", "quadrupole_coupling_size_MHz": 45.0, "highest_NQR_line_MHz": 12.7}, "I1": {"Vzz_1e21_V_per_m2": -6.31, "asymmetry": 0.65, "isotope": "127I", "quadrupole_coupling_size_MHz": 105, "highest_NQR_line_MHz": 29.4}, "I2": {"Vzz_1e21_V_per_m2": -4.24, "asymmetry": 0.17, "isotope": "127I", "quadrupole_coupling_size_MHz": 70.5, "highest_NQR_line_MHz": 21.0}, "Cl": {"Vzz_1e21_V_per_m2": -1.85, "asymmetry": 0.06, "Vzz_axis": "at 33° to its shortest bond (to Ba)", "isotope": "35Cl", "quadrupole_coupling_size_MHz": 3.66, "highest_NQR_line_MHz": 1.83}}}, "structure": {"cell": {"a": 21.497, "b": 4.954, "c": 9.735, "beta": 105.39}, "sites": [["Ba", "4i", 0.158, 0, 0.5883], ["Ba", "4i", 0.173, 0, 0.0673], ["Ba", "4i", 0.4982, 0, 0.2665], ["Sb", "4i", 0.339, 0, 0.1787], ["I", "2a", 0, 0, 0], ["I", "4i", 0.3305, 0, 0.6681], ["Cl", "2c", 0, 0, 0.5]], "relaxed_in": "r²SCAN+rVV10", "starting_structure": "a calculated one from the Alexandria database"}, "ground_state": {"method": "r²SCAN+rVV10", "program": "dft", "energy_above_hull_meV_per_atom": 40, "magnetic_order": "none"}, "notes_on_the_results": {"notes": ["By Löwdin's projections, Cl's p orbital along the axis of Vzz holds 1.82 electrons, and the two across it 1.81 each on average. These counts move charge from anions to cations, so they compare only between sites with like neighbours, and to about 0.03 electron. In our tests an imbalance of under 0.2 electron followed the gradient poorly.", "At Ba1, Ba2, Ba3, Sb, I1 and I2, a coarser mesh of k-points may change the gradient by up to a quarter, or by 0.04 × 10²¹ V/m² where it is small."]}, "run_times": {"this_property": ["r²SCAN+rVV10 single point with electric field gradients, 2 runs (12 atoms): 11 s (200 k-points) and 56 s (450 k-points) on 16 vCPUs.", "r²SCAN+rVV10 single point (12 atoms, 200 k-points): 40 s on 16 vCPUs (Intel Xeon).", "Together these used 29 vCPU-minutes."]}}